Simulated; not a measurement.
{"material": "amorphous Ga₀.₉Lu₀.₁O₁.₀₉N₀.₂₇ on GaN", "family": "amorphous insulators on GaN and silicon carbide", "design": {"channel": "GaN", "host": "Ga", "guest": "Lu", "share": 0.1, "nitrogen": 0.2}, "what": "one periodic stack of amorphous Ga₀.₉Lu₀.₁O₁.₀₉N₀.₂₇ and GaN(0001), with two interfaces", "formula": "Ga171Lu6H18N137O69", "method": "Quenched from the melt with the learned potential PET-MAD, and partly relaxed in r²SCAN with the channel's inner planes held. The barriers use this stack's line-up, HSE06 edges for the channel, and dielectric-dependent PBE0 edges for the vibrating glass. The channel is two mirrored halves, whose backs are capped with hydrogen and face each other across a gap.", "check_against_measurements": {"summary": "Barriers for holes were compared with 18 photoemission values from three groups, mostly of simple oxides on GaN. A change of insulator within one group's values was 0.63 eV off, against 1.03 eV for predicting no change, but among the metal oxides alone it was hardly better than predicting no change. Barriers for electrons failed the same check (1.6 eV off, no better than no change), and oxynitrides, the interface's own dipole and the other properties are unchecked.", "properties": {"barrier for holes": {"bar": "missed, with an error in a change of 0.63 eV, where 0.5 was allowed and predicting no change gives 1.03", "least_change_taken_as_resolved": "0.65 eV"}}, "failed": {"barrier for electrons": "an error in a change of 1.63 eV, against a bar of 0.50 and 1.60 for predicting no change"}}, "known_limit": "Against 12 measured cases on GaN and SiC, ten of this method's conduction edges were within about 0.8 eV, as often high as low. MgO's was about 3 eV too low, and that of an oxide of Al and Ti 1.5 eV too high. So a change in the barrier for electrons between insulators was no better than predicting none.", "caveats": ["By our own rule, a cell is partly crystallised if its cations' strongest Bragg peak is over half a perfect crystal's. Glassy ones have 0.15 to 0.4 of it, and some lie between.", "The hybrid's gaps of these glasses can miss those of real films by about 2 eV either way. Silica's is 9.9 eV against a measured 8.9 (Afanas'ev and Stesmans, 2000), and MgO's barriers on GaN are 2.3 eV for holes and 0.1 for electrons, against a measured 1.2 and 2.8 (Supardan and colleagues, 2019)."], "against_photoemission": "This very pair wasn't compared. In the check's Ga₂O₃ on GaN, the insulator's conduction edge over the channel's valence edge is 0.38 eV below one group's measured value, and the barrier for holes is within 0.1 eV of one group's measured value. Nitrogen moves the valence edge, and this design may miss by another amount.", "quench_ps": 14.1, "partly_crystallised": false, "strongest_bragg_peak_of_the_cations": 0.245, "barriers_ev": {"electrons": 0.237, "holes": 0.611}, "r2scan_gap_at_one_k_point_ev": 1.521, "largest_force_left_ev_angstrom": 0.257, "structure_from_learned_potential": {"lattice_angstrom": [[9.567, 5.524, 0.0], [-9.567, 5.524, 0.0], [0.0, 0.0, 47.974]], "sites_fractional": [["Ga", 0.9977, 0.4958, 0.5873], ["Ga", 0.1579, 0.8324, 0.5851], ["Ga", 0.996, 0.9991, 0.5841], ["Ga", 0.1652, 0.332, 0.5853], ["Ga", 0.3319, 0.6661, 0.583], ["Ga", 0.3314, 0.1645, 0.5849], ["Ga", 0.496, 0.4999, 0.5836], ["Ga", 0.6621, 0.8268, 0.5837], ["Ga", 0.5002, 0.0003, 0.585], ["Ga", 0.6665, 0.3353, 0.5842], ["Ga", 0.8307, 0.6608, 0.5828], ["Ga", 0.8308, 0.1662, 0.5845], ["N", 0.1609, 0.6656, 0.5726], ["N", 0.3298, 0.996, 0.5723], ["N", 0.165, 0.1637, 0.5717], ["N", 0.3311, 0.4985, 0.5703], ["N", 0.4998, 0.8348, 0.5712], ["N", 0.4977, 0.333, 0.5717], ["N", 0.6638, 0.6628, 0.5705], ["N", 0.8285, 0.9978, 0.5714], ["N", 0.6646, 0.167, 0.5713], ["N", 0.8353, 0.4961, 0.571], ["N", 0.9946, 0.8321, 0.5709], ["N", 0.9975, 0.3322, 0.5716], ["Ga", 0.1649, 0.6659, 0.5313], ["Ga", 0.3329, 0.9993, 0.5311], ["Ga", 0.1667, 0.1667, 0.5309], ["Ga", 0.3329, 0.4993, 0.5303], ["Ga", 0.5002, 0.8339, 0.5305], ["Ga", 0.4998, 0.3333, 0.5307], ["Ga", 0.6662, 0.6661, 0.5301], ["Ga", 0.8329, 0.0, 0.5306], ["Ga", 0.6667, 0.1667, 0.5307], ["Ga", 0.8343, 0.499, 0.5306], ["Ga", 0.9997, 0.8335, 0.5304], ["Ga", 0.9999, 0.3338, 0.5311], ["N", 0.0, 0.5, 0.5174], ["N", 0.1667, 0.8333, 0.5174], ["N", 0.0, 0.0, 0.5174], ["N", 0.1667, 0.3333, 0.5174], ["N", 0.3333, 0.6667, 0.5174], ["N", 0.3333, 0.1667, 0.5174], ["N", 0.5, 0.5, 0.5174], ["N", 0.6667, 0.8333, 0.5174], ["N", 0.5, 0.0, 0.5174], ["N", 0.6667, 0.3333, 0.5174], ["N", 0.8333, 0.6667, 0.5174], ["N", 0.8333, 0.1667, 0.5174], ["Ga", 0.0, 0.5, 0.4766], ["Ga", 0.1667, 0.8333, 0.4766], ["Ga", 0.0, 0.0, 0.4766], ["Ga", 0.1667, 0.3333, 0.4766], ["Ga", 0.3333, 0.6667, 0.4766], ["Ga", 0.3333, 0.1667, 0.4766], ["Ga", 0.5, 0.5, 0.4766], ["Ga", 0.6667, 0.8333, 0.4766], ["Ga", 0.5, 0.0, 0.4766], ["Ga", 0.6667, 0.3333, 0.4766], ["Ga", 0.8333, 0.6667, 0.4766], ["Ga", 0.8333, 0.1667, 0.4766], ["N", 0.1667, 0.6667, 0.4632], ["N", 0.3333, 1.0, 0.4632], ["N", 0.1667, 0.1667, 0.4632], ["N", 0.3333, 0.5, 0.4632], ["N", 0.5, 0.8333, 0.4632], ["N", 0.5, 0.3333, 0.4632], ["N", 0.6667, 0.6667, 0.4632], ["N", 0.8333, 1.0, 0.4632], ["N", 0.6667, 0.1667, 0.4632], ["N", 0.8333, 0.5, 0.4632], ["N", 0.0, 0.8333, 0.4632], ["N", 1.0, 0.3333, 0.4632], ["Ga", 0.1667, 0.6667, 0.4224], ["Ga", 0.3333, 1.0, 0.4224], ["Ga", 0.1667, 0.1667, 0.4224], ["Ga", 0.3333, 0.5, 0.4224], ["Ga", 0.5, 0.8333, 0.4224], ["Ga", 0.5, 0.3333, 0.4224], ["Ga", 0.6667, 0.6667, 0.4224], ["Ga", 0.8333, 1.0, 0.4224], ["Ga", 0.6667, 0.1667, 0.4224], ["Ga", 0.8333, 0.5, 0.4224], ["Ga", 0.0, 0.8333, 0.4224], ["Ga", 1.0, 0.3333, 0.4224], ["N", 0.0, 0.5, 0.4091], ["N", 0.1667, 0.8333, 0.4091], ["N", 0.0, 0.0, 0.4091], ["N", 0.1667, 0.3333, 0.4091], ["N", 0.3333, 0.6667, 0.4091], ["N", 0.3333, 0.1667, 0.4091], ["N", 0.5, 0.5, 0.4091], ["N", 0.6667, 0.8333, 0.4091], ["N", 0.5, 0.0, 0.4091], ["N", 0.6667, 0.3333, 0.4091], ["N", 0.8333, 0.6667, 0.4091], ["N", 0.8333, 0.1667, 0.4091], ["Ga", 0.0, 0.5, 0.3683], ["Ga", 0.1667, 0.8333, 0.3683], ["Ga", 0.0, 0.0, 0.3683], ["Ga", 0.1667, 0.3333, 0.3683], ["Ga", 0.3333, 0.6667, 0.3683], ["Ga", 0.3333, 0.1667, 0.3683], ["Ga", 0.5, 0.5, 0.3683], ["Ga", 0.6667, 0.8333, 0.3683], ["Ga", 0.5, 0.0, 0.3683], ["Ga", 0.6667, 0.3333, 0.3683], ["Ga", 0.8333, 0.6667, 0.3683], ["Ga", 0.8333, 0.1667, 0.3683], ["N", 0.1667, 0.6667, 0.355], ["N", 0.3333, 1.0, 0.355], ["N", 0.1667, 0.1667, 0.355], ["N", 0.3333, 0.5, 0.355], ["N", 0.5, 0.8333, 0.355], ["N", 0.5, 0.3333, 0.355], ["N", 0.6667, 0.6667, 0.355], ["N", 0.8333, 1.0, 0.355], ["N", 0.6667, 0.1667, 0.355], ["N", 0.8333, 0.5, 0.355], ["N", 0.0, 0.8333, 0.355], ["N", 1.0, 0.3333, 0.355], ["H", 0.3333, 1.0, 0.3337], ["H", 0.1667, 0.1667, 0.3337], ["H", 0.3333, 0.5, 0.3337], ["H", 0.5, 0.8333, 0.3337], ["H", 0.6667, 0.6667, 0.3337], ["H", 0.6667, 0.1667, 0.3337], ["H", 0.8333, 0.5, 0.3337], ["H", 0.0, 0.8333, 0.3337], ["H", 1.0, 0.3333, 0.3337], ["Ga", 0.0015, 0.4947, 0.998], ["Ga", 0.1715, 0.8282, 0.0021], ["Ga", 0.0011, 0.9983, 0.0036], ["Ga", 0.1715, 0.3309, 0.001], ["Ga", 0.3378, 0.6629, 0.9981], ["Ga", 0.3374, 0.1675, 0.0045], ["Ga", 0.5116, 0.4969, 0.9986], ["Ga", 0.6686, 0.8312, 0.9994], ["Ga", 0.4981, 0.0009, 0.9977], ["Ga", 0.6705, 0.332, 0.9995], ["Ga", 0.8469, 0.6741, 0.9983], ["Ga", 0.8331, 0.1604, 0.0021], ["N", 0.1679, 0.6579, 0.0133], ["N", 0.3366, 0.9981, 0.0141], ["N", 0.1681, 0.1662, 0.0152], ["N", 0.3422, 0.4976, 0.0121], ["N", 0.5025, 0.8353, 0.0114], ["N", 0.5086, 0.3342, 0.0144], ["N", 0.6729, 0.6676, 0.0126], ["N", 0.8316, 0.9943, 0.0146], ["N", 0.6659, 0.1638, 0.0129], ["N", 0.8378, 0.5001, 0.0116], ["N", 0.0091, 0.8359, 0.0148], ["N", 0.0017, 0.329, 0.0128], ["Ga", 0.1666, 0.6644, 0.0539], ["Ga", 0.3342, 0.9991, 0.0547], ["Ga", 0.1666, 0.1672, 0.0553], ["Ga", 0.3354, 0.5004, 0.0534], ["Ga", 0.5003, 0.8338, 0.0531], ["Ga", 0.5024, 0.3351, 0.0547], ["Ga", 0.6677, 0.6669, 0.0534], ["Ga", 0.8323, 0.9986, 0.055], ["Ga", 0.6654, 0.166, 0.0539], ["Ga", 0.8343, 0.5004, 0.0532], ["Ga", 0.0008, 0.8329, 0.0548], ["Ga", 0.0005, 0.3336, 0.054], ["N", 0.0, 0.5, 0.0675], ["N", 0.1667, 0.8333, 0.0675], ["N", 0.0, 0.0, 0.0675], ["N", 0.1667, 0.3333, 0.0675], ["N", 0.3333, 0.6667, 0.0675], ["N", 0.3333, 0.1667, 0.0675], ["N", 0.5, 0.5, 0.0675], ["N", 0.6667, 0.8333, 0.0675], ["N", 0.5, 0.0, 0.0675], ["N", 0.6667, 0.3333, 0.0675], ["N", 0.8333, 0.6667, 0.0675], ["N", 0.8333, 0.1667, 0.0675], ["Ga", 0.0, 0.5, 0.1083], ["Ga", 0.1667, 0.8333, 0.1083], ["Ga", 0.0, 0.0, 0.1083], ["Ga", 0.1667, 0.3333, 0.1083], ["Ga", 0.3333, 0.6667, 0.1083], ["Ga", 0.3333, 0.1667, 0.1083], ["Ga", 0.5, 0.5, 0.1083], ["Ga", 0.6667, 0.8333, 0.1083], ["Ga", 0.5, 0.0, 0.1083], ["Ga", 0.6667, 0.3333, 0.1083], ["Ga", 0.8333, 0.6667, 0.1083], ["Ga", 0.8333, 0.1667, 0.1083], ["N", 0.1667, 0.6667, 0.1216], ["N", 0.3333, 1.0, 0.1216], ["N", 0.1667, 0.1667, 0.1216], ["N", 0.3333, 0.5, 0.1216], ["N", 0.5, 0.8333, 0.1216], ["N", 0.5, 0.3333, 0.1216], ["N", 0.6667, 0.6667, 0.1216], ["N", 0.8333, 1.0, 0.1216], ["N", 0.6667, 0.1667, 0.1216], ["N", 0.8333, 0.5, 0.1216], ["N", 0.0, 0.8333, 0.1216], ["N", 1.0, 0.3333, 0.1216], ["Ga", 0.1667, 0.6667, 0.1624], ["Ga", 0.3333, 1.0, 0.1624], ["Ga", 0.1667, 0.1667, 0.1624], ["Ga", 0.3333, 0.5, 0.1624], ["Ga", 0.5, 0.8333, 0.1624], ["Ga", 0.5, 0.3333, 0.1624], ["Ga", 0.6667, 0.6667, 0.1624], ["Ga", 0.8333, 1.0, 0.1624], ["Ga", 0.6667, 0.1667, 0.1624], ["Ga", 0.8333, 0.5, 0.1624], ["Ga", 0.0, 0.8333, 0.1624], ["Ga", 1.0, 0.3333, 0.1624], ["N", 0.0, 0.5, 0.1758], ["N", 0.1667, 0.8333, 0.1758], ["N", 0.0, 0.0, 0.1758], ["N", 0.1667, 0.3333, 0.1758], ["N", 0.3333, 0.6667, 0.1758], ["N", 0.3333, 0.1667, 0.1758], ["N", 0.5, 0.5, 0.1758], ["N", 0.6667, 0.8333, 0.1758], ["N", 0.5, 0.0, 0.1758], ["N", 0.6667, 0.3333, 0.1758], ["N", 0.8333, 0.6667, 0.1758], ["N", 0.8333, 0.1667, 0.1758], ["Ga", 0.0, 0.5, 0.2166], ["Ga", 0.1667, 0.8333, 0.2166], ["Ga", 0.0, 0.0, 0.2166], ["Ga", 0.1667, 0.3333, 0.2166], ["Ga", 0.3333, 0.6667, 0.2166], ["Ga", 0.3333, 0.1667, 0.2166], ["Ga", 0.5, 0.5, 0.2166], ["Ga", 0.6667, 0.8333, 0.2166], ["Ga", 0.5, 0.0, 0.2166], ["Ga", 0.6667, 0.3333, 0.2166], ["Ga", 0.8333, 0.6667, 0.2166], ["Ga", 0.8333, 0.1667, 0.2166], ["N", 0.1667, 0.6667, 0.2299], ["N", 0.3333, 1.0, 0.2299], ["N", 0.1667, 0.1667, 0.2299], ["N", 0.3333, 0.5, 0.2299], ["N", 0.5, 0.8333, 0.2299], ["N", 0.5, 0.3333, 0.2299], ["N", 0.6667, 0.6667, 0.2299], ["N", 0.8333, 1.0, 0.2299], ["N", 0.6667, 0.1667, 0.2299], ["N", 0.8333, 0.5, 0.2299], ["N", 0.0, 0.8333, 0.2299], ["N", 1.0, 0.3333, 0.2299], ["H", 0.3333, 1.0, 0.2512], ["H", 0.1667, 0.1667, 0.2512], ["H", 0.3333, 0.5, 0.2512], ["H", 0.5, 0.8333, 0.2512], ["H", 0.6667, 0.6667, 0.2512], ["H", 0.6667, 0.1667, 0.2512], ["H", 0.8333, 0.5, 0.2512], ["H", 0.0, 0.8333, 0.2512], ["H", 1.0, 0.3333, 0.2512], ["O", 0.9466, 0.5408, 0.7612], ["Ga", 0.7061, 0.4958, 0.7422], ["Ga", 0.6645, 0.9996, 0.794], ["Ga", 0.3769, 0.3062, 0.8895], ["N", 0.0132, 0.7406, 0.8086], ["O", 0.0119, 0.4631, 0.9593], ["O", 0.474, 0.2639, 0.9172], ["O", 0.7733, 0.1919, 0.8011], ["Ga", 0.5428, 0.9707, 0.7313], ["Ga", 0.6747, 0.1876, 0.64], ["O", 0.9953, 0.4866, 0.6281], ["O", 0.2806, 0.8131, 0.9091], ["N", 0.1839, 0.2205, 0.8828], ["O", 0.797, 0.877, 0.7291], ["Lu", 0.2752, 0.8516, 0.8101], ["Ga", 0.8477, 0.1536, 0.6911], ["N", 0.9711, 0.2613, 0.8589], ["O", 0.2505, 0.7213, 0.7745], ["N", 0.3411, 0.6589, 0.9589], ["Lu", 0.6452, 0.2664, 0.7054], ["N", 0.2331, 0.0149, 0.8016], ["O", 0.3411, 0.1998, 0.9673], ["Lu", 0.1944, 0.6933, 0.6477], ["O", 0.0894, 0.4963, 0.7261], ["Ga", 0.3947, 0.2151, 0.7359], ["O", 0.6746, 0.3221, 0.7558], ["Ga", 0.9244, 0.3946, 0.9246], ["N", 0.8814, 0.7197, 0.9606], ["O", 0.6898, 0.8349, 0.9585], ["Ga", 0.6014, 0.3007, 0.8461], ["O", 0.7008, 0.9907, 0.86], ["N", 0.9615, 0.9769, 0.8452], ["Ga", 0.869, 0.6165, 0.8921], ["O", 0.5076, 0.9703, 0.814], ["Ga", 0.4121, 0.6817, 0.6959], ["O", 0.3619, 0.2898, 0.7672], ["Ga", 0.6969, 0.7878, 0.7598], ["N", 0.2277, 0.288, 0.8205], ["O", 0.3634, 0.8169, 0.855], ["O", 0.18, 0.3292, 0.9609], ["O", 0.7952, 0.1198, 0.964], ["Lu", 0.067, 0.9857, 0.8875], ["O", 0.7091, 0.1169, 0.7168], ["O", 0.1043, 0.4402, 0.9116], ["Lu", 0.8463, 0.5293, 0.6584], ["O", 0.6631, 0.336, 0.6233], ["Ga", 0.6825, 0.2922, 0.7917], ["Ga", 0.1912, 0.4006, 0.8818], ["O", 0.0586, 0.4499, 0.806], ["O", 0.9705, 0.9868, 0.6229], ["O", 0.0007, 0.0396, 0.9656], ["Ga", 0.174, 0.1659, 0.9491], ["O", 0.9975, 0.7833, 0.906], ["O", 0.393, 0.6446, 0.8105], ["O", 0.7829, 0.6254, 0.8594], ["O", 0.7924, 0.4055, 0.8282], ["Ga", 0.7728, 0.8196, 0.6938], ["Ga", 0.1878, 0.7726, 0.8771], ["Ga", 0.5905, 0.5747, 0.8766], ["O", 0.0151, 0.6119, 0.8675], ["O", 0.2399, 0.47, 0.7711], ["O", 0.6264, 0.4815, 0.6646], ["N", 0.2709, 0.5676, 0.6711], ["Ga", 0.1063, 0.5284, 0.7672], ["Ga", 0.4928, 0.3267, 0.6435], ["O", 0.3369, 0.6649, 0.6207], ["Ga", 0.3741, 0.4496, 0.752], ["Ga", 0.909, 0.6055, 0.8352], ["Ga", 0.0049, 0.3128, 0.6395], ["Ga", 0.0721, 0.9233, 0.8238], ["Ga", 0.684, 0.6581, 0.6405], ["O", 0.4944, 0.5088, 0.6238], ["O", 0.6829, 0.5975, 0.9112], ["O", 0.6732, 0.812, 0.6228], ["Ga", 0.3731, 0.0328, 0.6448], ["O", 0.5259, 0.2666, 0.8107], ["O", 0.5722, 0.6731, 0.6883], ["N", 0.1688, 0.3405, 0.6238], ["N", 0.1842, 0.0269, 0.9278], ["O", 0.3529, 0.3338, 0.6687], ["O", 0.5774, 0.1571, 0.8673], ["Ga", 0.9706, 0.715, 0.7696], ["O", 0.781, 0.979, 0.6744], ["O", 0.5953, 0.7193, 0.856], ["O", 0.814, 0.6294, 0.6202], ["N", 0.4764, 0.0098, 0.9543], ["O", 0.6737, 0.3077, 0.9599], ["N", 0.5794, 0.8946, 0.7625], ["Ga", 0.1945, 0.495, 0.9461], ["Ga", 0.3174, 0.2055, 0.8025], ["Ga", 0.0117, 0.8746, 0.646], ["O", 0.5183, 0.1854, 0.6664], ["O", 0.5156, 0.0243, 0.6239], ["O", 0.7366, 0.8806, 0.8018], ["Ga", 0.8427, 0.0018, 0.9453], ["O", 0.7897, 0.2086, 0.9141], ["O", 0.3544, 0.1665, 0.6237], ["Ga", 0.4184, 0.7187, 0.7742], ["O", 0.5142, 0.6306, 0.7594], ["Lu", 0.2274, 0.9275, 0.7062], ["N", 0.5337, 0.3933, 0.7224], ["O", 0.2425, 0.5243, 0.853], ["Ga", 0.2328, 0.4544, 0.8121], ["O", 0.1434, 0.0054, 0.6703], ["O", 0.8077, 0.4929, 0.7095], ["O", 0.1869, 0.8211, 0.9638], ["O", 0.8096, 0.4619, 0.9145], ["O", 0.064, 0.7792, 0.7342], ["O", 0.442, 0.075, 0.7275], ["O", 0.1366, 0.8367, 0.6241], ["O", 0.3348, 0.4755, 0.7156], ["N", 0.8447, 0.7535, 0.6664], ["Ga", 0.336, 0.8115, 0.944], ["Ga", 0.7112, 0.6849, 0.9466], ["Ga", 0.1795, 0.1815, 0.6818], ["N", 0.8264, 0.1605, 0.6252], ["Ga", 0.0526, 0.8364, 0.9429], ["O", 0.1735, 0.9113, 0.8583], ["Ga", 0.4137, 0.6798, 0.848], ["O", 0.0445, 0.6473, 0.6803], ["O", 0.401, 0.8132, 0.7151], ["O", 0.8861, 0.0171, 0.9079], ["Ga", 0.9135, 0.3212, 0.8275], ["Ga", 0.4914, 0.472, 0.6927], ["O", 0.7972, 0.2847, 0.6718], ["N", 0.0433, 0.2524, 0.6823], ["Ga", 0.32, 0.5009, 0.6381], ["O", 0.5286, 0.3909, 0.8647], ["Ga", 0.1595, 0.4338, 0.6984], ["Ga", 0.7643, 0.8803, 0.8401], ["Ga", 0.9978, 0.597, 0.7184], ["Ga", 0.3717, 0.0959, 0.9395], ["Ga", 0.0828, 0.1814, 0.8448], ["Ga", 0.8091, 0.9858, 0.6361], ["O", 0.7783, 0.6597, 0.763], ["O", 0.2323, 0.1288, 0.7156], ["O", 0.579, 0.5085, 0.9613], ["O", 0.3112, 0.8896, 0.6688], ["Ga", 0.6323, 0.414, 0.9338], ["Ga", 0.5352, 0.994, 0.8521], ["Ga", 0.6634, 0.1444, 0.9445], ["Ga", 0.8379, 0.1265, 0.884], ["O", 0.4009, 0.4885, 0.8936]]}, "structure_after_r2scan": {"lattice_angstrom": [[9.567, 5.524, 0.0], [-9.567, 5.524, 0.0], [0.0, 0.0, 47.974]], "sites_fractional": [["Ga", 0.9977, 0.4961, 0.5877], ["Ga", 0.1569, 0.8321, 0.5852], ["Ga", 0.996, 0.9993, 0.5843], ["Ga", 0.1655, 0.3328, 0.5856], ["Ga", 0.3322, 0.6668, 0.5832], ["Ga", 0.332, 0.1654, 0.5851], ["Ga", 0.4965, 0.5008, 0.5841], ["Ga", 0.6625, 0.8276, 0.5841], ["Ga", 0.5003, 0.0012, 0.5853], ["Ga", 0.6668, 0.336, 0.5846], ["Ga", 0.83, 0.6611, 0.5834], ["Ga", 0.8312, 0.1668, 0.5847], ["N", 0.1609, 0.6658, 0.5726], ["N", 0.3298, 0.9965, 0.5724], ["N", 0.1654, 0.1642, 0.5719], ["N", 0.3318, 0.4992, 0.5705], ["N", 0.5004, 0.8358, 0.5714], ["N", 0.4983, 0.3339, 0.5719], ["N", 0.6637, 0.6636, 0.5707], ["N", 0.8288, 0.9985, 0.5714], ["N", 0.6649, 0.1678, 0.5714], ["N", 0.8354, 0.497, 0.5712], ["N", 0.9937, 0.8323, 0.571], ["N", 0.9978, 0.3329, 0.5717], ["Ga", 0.1648, 0.666, 0.5314], ["Ga", 0.3329, 0.9994, 0.5313], ["Ga", 0.1667, 0.1668, 0.5311], ["Ga", 0.333, 0.4994, 0.5305], ["Ga", 0.5004, 0.8342, 0.5307], ["Ga", 0.4999, 0.3336, 0.531], ["Ga", 0.6662, 0.6662, 0.5304], ["Ga", 0.8328, 0.0001, 0.5308], ["Ga", 0.6667, 0.1669, 0.5309], ["Ga", 0.8344, 0.4992, 0.5308], ["Ga", 0.9994, 0.8334, 0.5306], ["Ga", 0.9999, 0.334, 0.5312], ["N", 0.0, 0.5, 0.5174], ["N", 0.1667, 0.8333, 0.5174], ["N", 0.0, 0.0, 0.5174], ["N", 0.1667, 0.3333, 0.5174], ["N", 0.3333, 0.6667, 0.5174], ["N", 0.3333, 0.1667, 0.5174], ["N", 0.5, 0.5, 0.5174], ["N", 0.6667, 0.8333, 0.5174], ["N", 0.5, 0.0, 0.5174], ["N", 0.6667, 0.3333, 0.5174], ["N", 0.8333, 0.6667, 0.5174], ["N", 0.8333, 0.1667, 0.5174], ["Ga", 0.0, 0.5, 0.4766], ["Ga", 0.1667, 0.8333, 0.4766], ["Ga", 0.0, 0.0, 0.4766], ["Ga", 0.1667, 0.3333, 0.4766], ["Ga", 0.3333, 0.6667, 0.4766], ["Ga", 0.3333, 0.1667, 0.4766], ["Ga", 0.5, 0.5, 0.4766], ["Ga", 0.6667, 0.8333, 0.4766], ["Ga", 0.5, 0.0, 0.4766], ["Ga", 0.6667, 0.3333, 0.4766], ["Ga", 0.8333, 0.6667, 0.4766], ["Ga", 0.8333, 0.1667, 0.4766], ["N", 0.1667, 0.6667, 0.4632], ["N", 0.3333, 1.0, 0.4632], ["N", 0.1667, 0.1667, 0.4632], ["N", 0.3333, 0.5, 0.4632], ["N", 0.5, 0.8333, 0.4632], ["N", 0.5, 0.3333, 0.4632], ["N", 0.6667, 0.6667, 0.4632], ["N", 0.8333, 1.0, 0.4632], ["N", 0.6667, 0.1667, 0.4632], ["N", 0.8333, 0.5, 0.4632], ["N", 0.0, 0.8333, 0.4632], ["N", 1.0, 0.3333, 0.4632], ["Ga", 0.1667, 0.6667, 0.4224], ["Ga", 0.3333, 1.0, 0.4224], ["Ga", 0.1667, 0.1667, 0.4224], ["Ga", 0.3333, 0.5, 0.4224], ["Ga", 0.5, 0.8333, 0.4224], ["Ga", 0.5, 0.3333, 0.4224], ["Ga", 0.6667, 0.6667, 0.4224], ["Ga", 0.8333, 1.0, 0.4224], ["Ga", 0.6667, 0.1667, 0.4224], ["Ga", 0.8333, 0.5, 0.4224], ["Ga", 0.0, 0.8333, 0.4224], ["Ga", 1.0, 0.3333, 0.4224], ["N", 0.0, 0.5, 0.4091], ["N", 0.1667, 0.8333, 0.4091], ["N", 0.0, 0.0, 0.4091], ["N", 0.1667, 0.3333, 0.4091], ["N", 0.3333, 0.6667, 0.4091], ["N", 0.3333, 0.1667, 0.4091], ["N", 0.5, 0.5, 0.4091], ["N", 0.6667, 0.8333, 0.4091], ["N", 0.5, 0.0, 0.4091], ["N", 0.6667, 0.3333, 0.4091], ["N", 0.8333, 0.6667, 0.4091], ["N", 0.8333, 0.1667, 0.4091], ["Ga", 0.0, 0.5, 0.3683], ["Ga", 0.1667, 0.8333, 0.3683], ["Ga", 0.0, 0.0, 0.3683], ["Ga", 0.1667, 0.3333, 0.3683], ["Ga", 0.3333, 0.6667, 0.3683], ["Ga", 0.3333, 0.1667, 0.3683], ["Ga", 0.5, 0.5, 0.3683], ["Ga", 0.6667, 0.8333, 0.3683], ["Ga", 0.5, 0.0, 0.3683], ["Ga", 0.6667, 0.3333, 0.3683], ["Ga", 0.8333, 0.6667, 0.3683], ["Ga", 0.8333, 0.1667, 0.3683], ["N", 0.1667, 0.6667, 0.355], ["N", 0.3333, 1.0, 0.355], ["N", 0.1667, 0.1667, 0.355], ["N", 0.3333, 0.5, 0.355], ["N", 0.5, 0.8333, 0.355], ["N", 0.5, 0.3333, 0.355], ["N", 0.6667, 0.6667, 0.355], ["N", 0.8333, 1.0, 0.355], ["N", 0.6667, 0.1667, 0.355], ["N", 0.8333, 0.5, 0.355], ["N", 0.0, 0.8333, 0.355], ["N", 1.0, 0.3333, 0.355], ["H", 0.3333, 1.0, 0.3337], ["H", 0.1667, 0.1667, 0.3337], ["H", 0.3333, 0.5, 0.3337], ["H", 0.5, 0.8333, 0.3337], ["H", 0.6667, 0.6667, 0.3337], ["H", 0.6667, 0.1667, 0.3337], ["H", 0.8333, 0.5, 0.3337], ["H", 0.0, 0.8333, 0.3337], ["H", 1.0, 0.3333, 0.3337], ["Ga", 0.0008, 0.4983, 0.9987], ["Ga", 0.1698, 0.8314, 0.0025], ["Ga", 0.0006, 0.0014, 0.0031], ["Ga", 0.1708, 0.3339, 0.0004], ["Ga", 0.3368, 0.6653, 0.9977], ["Ga", 0.3367, 0.171, 0.0042], ["Ga", 0.5114, 0.5002, 0.9984], ["Ga", 0.6684, 0.8342, 0.999], ["Ga", 0.4966, 0.0041, 0.9973], ["Ga", 0.6699, 0.3355, 0.9988], ["Ga", 0.8458, 0.6776, 0.9983], ["Ga", 0.833, 0.1639, 0.0018], ["N", 0.1678, 0.6612, 0.0136], ["N", 0.3366, 0.0019, 0.0142], ["N", 0.1676, 0.1693, 0.0151], ["N", 0.3417, 0.5004, 0.012], ["N", 0.5019, 0.8383, 0.011], ["N", 0.5087, 0.3372, 0.0142], ["N", 0.6722, 0.671, 0.0127], ["N", 0.831, 0.9973, 0.0144], ["N", 0.6654, 0.167, 0.0126], ["N", 0.8366, 0.5028, 0.0117], ["N", 0.008, 0.8393, 0.015], ["N", 0.0016, 0.3318, 0.013], ["Ga", 0.1666, 0.6649, 0.0539], ["Ga", 0.3343, 0.9998, 0.0546], ["Ga", 0.1664, 0.1674, 0.0551], ["Ga", 0.3353, 0.5006, 0.0533], ["Ga", 0.5001, 0.8343, 0.0529], ["Ga", 0.5026, 0.3355, 0.0545], ["Ga", 0.6675, 0.6674, 0.0534], ["Ga", 0.8321, 0.9989, 0.0547], ["Ga", 0.6653, 0.1665, 0.0537], ["Ga", 0.8339, 0.5007, 0.0531], ["Ga", 0.0006, 0.8334, 0.0549], ["Ga", 0.0005, 0.3337, 0.0539], ["N", 0.0, 0.5, 0.0675], ["N", 0.1667, 0.8333, 0.0675], ["N", 0.0, 0.0, 0.0675], ["N", 0.1667, 0.3333, 0.0675], ["N", 0.3333, 0.6667, 0.0675], ["N", 0.3333, 0.1667, 0.0675], ["N", 0.5, 0.5, 0.0675], ["N", 0.6667, 0.8333, 0.0675], ["N", 0.5, 0.0, 0.0675], ["N", 0.6667, 0.3333, 0.0675], ["N", 0.8333, 0.6667, 0.0675], ["N", 0.8333, 0.1667, 0.0675], ["Ga", 0.0, 0.5, 0.1083], ["Ga", 0.1667, 0.8333, 0.1083], ["Ga", 0.0, 0.0, 0.1083], ["Ga", 0.1667, 0.3333, 0.1083], ["Ga", 0.3333, 0.6667, 0.1083], ["Ga", 0.3333, 0.1667, 0.1083], ["Ga", 0.5, 0.5, 0.1083], ["Ga", 0.6667, 0.8333, 0.1083], ["Ga", 0.5, 0.0, 0.1083], ["Ga", 0.6667, 0.3333, 0.1083], ["Ga", 0.8333, 0.6667, 0.1083], ["Ga", 0.8333, 0.1667, 0.1083], ["N", 0.1667, 0.6667, 0.1216], ["N", 0.3333, 1.0, 0.1216], ["N", 0.1667, 0.1667, 0.1216], ["N", 0.3333, 0.5, 0.1216], ["N", 0.5, 0.8333, 0.1216], ["N", 0.5, 0.3333, 0.1216], ["N", 0.6667, 0.6667, 0.1216], ["N", 0.8333, 1.0, 0.1216], ["N", 0.6667, 0.1667, 0.1216], ["N", 0.8333, 0.5, 0.1216], ["N", 0.0, 0.8333, 0.1216], ["N", 1.0, 0.3333, 0.1216], ["Ga", 0.1667, 0.6667, 0.1624], ["Ga", 0.3333, 1.0, 0.1624], ["Ga", 0.1667, 0.1667, 0.1624], ["Ga", 0.3333, 0.5, 0.1624], ["Ga", 0.5, 0.8333, 0.1624], ["Ga", 0.5, 0.3333, 0.1624], ["Ga", 0.6667, 0.6667, 0.1624], ["Ga", 0.8333, 1.0, 0.1624], ["Ga", 0.6667, 0.1667, 0.1624], ["Ga", 0.8333, 0.5, 0.1624], ["Ga", 0.0, 0.8333, 0.1624], ["Ga", 1.0, 0.3333, 0.1624], ["N", 0.0, 0.5, 0.1758], ["N", 0.1667, 0.8333, 0.1758], ["N", 0.0, 0.0, 0.1758], ["N", 0.1667, 0.3333, 0.1758], ["N", 0.3333, 0.6667, 0.1758], ["N", 0.3333, 0.1667, 0.1758], ["N", 0.5, 0.5, 0.1758], ["N", 0.6667, 0.8333, 0.1758], ["N", 0.5, 0.0, 0.1758], ["N", 0.6667, 0.3333, 0.1758], ["N", 0.8333, 0.6667, 0.1758], ["N", 0.8333, 0.1667, 0.1758], ["Ga", 0.0, 0.5, 0.2166], ["Ga", 0.1667, 0.8333, 0.2166], ["Ga", 0.0, 0.0, 0.2166], ["Ga", 0.1667, 0.3333, 0.2166], ["Ga", 0.3333, 0.6667, 0.2166], ["Ga", 0.3333, 0.1667, 0.2166], ["Ga", 0.5, 0.5, 0.2166], ["Ga", 0.6667, 0.8333, 0.2166], ["Ga", 0.5, 0.0, 0.2166], ["Ga", 0.6667, 0.3333, 0.2166], ["Ga", 0.8333, 0.6667, 0.2166], ["Ga", 0.8333, 0.1667, 0.2166], ["N", 0.1667, 0.6667, 0.2299], ["N", 0.3333, 1.0, 0.2299], ["N", 0.1667, 0.1667, 0.2299], ["N", 0.3333, 0.5, 0.2299], ["N", 0.5, 0.8333, 0.2299], ["N", 0.5, 0.3333, 0.2299], ["N", 0.6667, 0.6667, 0.2299], ["N", 0.8333, 1.0, 0.2299], ["N", 0.6667, 0.1667, 0.2299], ["N", 0.8333, 0.5, 0.2299], ["N", 0.0, 0.8333, 0.2299], ["N", 1.0, 0.3333, 0.2299], ["H", 0.3333, 1.0, 0.2512], ["H", 0.1667, 0.1667, 0.2512], ["H", 0.3333, 0.5, 0.2512], ["H", 0.5, 0.8333, 0.2512], ["H", 0.6667, 0.6667, 0.2512], ["H", 0.6667, 0.1667, 0.2512], ["H", 0.8333, 0.5, 0.2512], ["H", 0.0, 0.8333, 0.2512], ["H", 1.0, 0.3333, 0.2512], ["O", 0.9491, 0.5425, 0.7609], ["Ga", 0.7082, 0.5, 0.7431], ["Ga", 0.6552, 0.9946, 0.7948], ["Ga", 0.3742, 0.3404, 0.8868], ["N", 0.0139, 0.7368, 0.8091], ["O", 0.0057, 0.4661, 0.9602], ["O", 0.4625, 0.2816, 0.9165], ["O", 0.7635, 0.1875, 0.8008], ["Ga", 0.5438, 0.9694, 0.7325], ["Ga", 0.6764, 0.189, 0.6405], ["O", 0.9946, 0.4869, 0.6281], ["O", 0.2366, 0.794, 0.9125], ["N", 0.1806, 0.2366, 0.8835], ["O", 0.7911, 0.8809, 0.7293], ["Lu", 0.2747, 0.851, 0.8095], ["Ga", 0.8491, 0.1551, 0.6923], ["N", 0.9589, 0.2554, 0.8581], ["O", 0.2495, 0.7181, 0.7753], ["N", 0.336, 0.6623, 0.9584], ["Lu", 0.6452, 0.2664, 0.7064], ["N", 0.2274, 0.0109, 0.8006], ["O", 0.3391, 0.2084, 0.9674], ["Lu", 0.1925, 0.6928, 0.6481], ["O", 0.0892, 0.4946, 0.7263], ["Ga", 0.3946, 0.2167, 0.7369], ["O", 0.6709, 0.3249, 0.7569], ["Ga", 0.9114, 0.393, 0.9265], ["N", 0.8833, 0.729, 0.9611], ["O", 0.6897, 0.8403, 0.9584], ["Ga", 0.5912, 0.2897, 0.8475], ["O", 0.7025, 0.9931, 0.8598], ["N", 0.9656, 0.9782, 0.8454], ["Ga", 0.8799, 0.6228, 0.8925], ["O", 0.5008, 0.9631, 0.8162], ["Ga", 0.4131, 0.6831, 0.6962], ["O", 0.3588, 0.2885, 0.7681], ["Ga", 0.701, 0.7943, 0.7613], ["N", 0.2249, 0.2871, 0.8207], ["O", 0.3761, 0.8046, 0.8618], ["O", 0.1781, 0.3363, 0.9605], ["O", 0.7943, 0.1269, 0.9636], ["Lu", 0.0797, 0.9934, 0.8869], ["O", 0.7096, 0.1182, 0.7178], ["O", 0.0871, 0.4384, 0.9122], ["Lu", 0.8458, 0.5292, 0.6588], ["O", 0.6643, 0.3364, 0.6236], ["Ga", 0.6744, 0.2909, 0.7926], ["Ga", 0.1311, 0.383, 0.8788], ["O", 0.0525, 0.4366, 0.804], ["O", 0.97, 0.9875, 0.623], ["O", 0.0004, 0.0501, 0.9658], ["Ga", 0.1724, 0.1727, 0.9484], ["O", 0.9738, 0.7952, 0.9067], ["O", 0.3885, 0.6414, 0.8145], ["O", 0.7924, 0.6276, 0.8598], ["O", 0.787, 0.4011, 0.8286], ["Ga", 0.7731, 0.8218, 0.6943], ["Ga", 0.1976, 0.7666, 0.8763], ["Ga", 0.6142, 0.5892, 0.8738], ["O", 0.0172, 0.6125, 0.8683], ["O", 0.2564, 0.4841, 0.7713], ["O", 0.6273, 0.4819, 0.6654], ["N", 0.2715, 0.5692, 0.6712], ["Ga", 0.108, 0.5262, 0.7668], ["Ga", 0.4932, 0.3295, 0.644], ["O", 0.3357, 0.665, 0.6207], ["Ga", 0.3902, 0.4553, 0.7519], ["Ga", 0.9103, 0.6004, 0.8353], ["Ga", 0.0061, 0.3112, 0.6405], ["Ga", 0.071, 0.9191, 0.8238], ["Ga", 0.6843, 0.6612, 0.6416], ["O", 0.4945, 0.509, 0.6241], ["O", 0.6777, 0.5998, 0.9114], ["O", 0.6736, 0.8139, 0.6231], ["Ga", 0.3754, 0.0374, 0.6456], ["O", 0.5171, 0.2572, 0.812], ["O", 0.5744, 0.6767, 0.6872], ["N", 0.1695, 0.3416, 0.6241], ["N", 0.1843, 0.0326, 0.9281], ["O", 0.3545, 0.3369, 0.6693], ["O", 0.5635, 0.1451, 0.8688], ["Ga", 0.9753, 0.717, 0.7699], ["O", 0.7846, 0.9828, 0.6748], ["O", 0.6108, 0.7259, 0.8525], ["O", 0.8089, 0.6276, 0.6206], ["N", 0.4718, 0.015, 0.9537], ["O", 0.6689, 0.3115, 0.9591], ["N", 0.5696, 0.8873, 0.7638], ["Ga", 0.1861, 0.499, 0.9458], ["Ga", 0.312, 0.2017, 0.8027], ["Ga", 0.0133, 0.8777, 0.6466], ["O", 0.5182, 0.188, 0.667], ["O", 0.5161, 0.0273, 0.6241], ["O", 0.7478, 0.8927, 0.8008], ["Ga", 0.8428, 0.0078, 0.9452], ["O", 0.7796, 0.2098, 0.9137], ["O", 0.3567, 0.1696, 0.6238], ["Ga", 0.4144, 0.7049, 0.777], ["O", 0.5258, 0.6309, 0.763], ["Lu", 0.2318, 0.931, 0.7066], ["N", 0.5299, 0.4025, 0.7248], ["O", 0.2167, 0.519, 0.853], ["Ga", 0.2315, 0.4548, 0.8126], ["O", 0.1475, 0.01, 0.67], ["O", 0.8057, 0.4928, 0.7102], ["O", 0.1837, 0.8264, 0.9648], ["O", 0.8064, 0.4671, 0.9148], ["O", 0.0687, 0.7812, 0.7342], ["O", 0.4447, 0.0793, 0.7282], ["O", 0.1293, 0.831, 0.6239], ["O", 0.3415, 0.4887, 0.7162], ["N", 0.8464, 0.7568, 0.6668], ["Ga", 0.3292, 0.8164, 0.9443], ["Ga", 0.7147, 0.6917, 0.9459], ["Ga", 0.1812, 0.184, 0.6822], ["N", 0.8273, 0.1613, 0.6253], ["Ga", 0.0536, 0.8413, 0.9423], ["O", 0.1806, 0.9078, 0.8584], ["Ga", 0.4083, 0.6513, 0.854], ["O", 0.0426, 0.643, 0.6807], ["O", 0.4059, 0.8217, 0.7134], ["O", 0.888, 0.0272, 0.9083], ["Ga", 0.9053, 0.3151, 0.8257], ["Ga", 0.4939, 0.476, 0.6932], ["O", 0.7957, 0.2841, 0.6725], ["N", 0.0445, 0.2553, 0.6824], ["Ga", 0.3202, 0.502, 0.6387], ["O", 0.532, 0.3962, 0.8643], ["Ga", 0.1632, 0.4365, 0.6988], ["Ga", 0.7691, 0.8856, 0.8393], ["Ga", 0.9974, 0.5966, 0.7189], ["Ga", 0.3736, 0.1116, 0.9387], ["Ga", 0.0798, 0.1791, 0.8442], ["Ga", 0.8097, 0.987, 0.6368], ["O", 0.7863, 0.6674, 0.7627], ["O", 0.2356, 0.132, 0.7157], ["O", 0.5816, 0.5169, 0.9617], ["O", 0.3076, 0.8904, 0.6684], ["Ga", 0.6264, 0.4217, 0.9327], ["Ga", 0.53, 0.9818, 0.8541], ["Ga", 0.6583, 0.1463, 0.9444], ["Ga", 0.8299, 0.1244, 0.8845], ["O", 0.4252, 0.5345, 0.8851]]}, "definitions": "The barrier for holes is the channel's valence edge less the insulator's, and that for electrons is the insulator's conduction edge less the channel's. By our own rule, the glass's valence edge passes over one filled level for every 20 anions, which in oxides usually puts it 0.2 to 0.7 eV under the highest, and with nitrogen can put it further. Its conduction edge passes over up to as many empty levels that are spread over fewer than ten atoms.", "run_times": ["r²SCAN and HSE06 on the channel's crystal (4 atoms): 11 s on 16 vCPUs (Intel Xeon).", "melt, quench and vibrations of the glass with PET-MAD, 6 runs (123 atoms): 1,770 to 2,508 s each on 4 vCPUs (AMD EPYC).", "r²SCAN relaxation of the glass in the DFT code, 6 runs (123 atoms): 334 to 1,331 s each on 16 vCPUs (Intel Xeon).", "levels of the glass in the DFT code, once with HSE06 and twice with dielectric-dependent PBE0, 6 runs (123 atoms): 601 to 1,377 s each on 16 vCPUs (Intel Xeon).", "melt and quench of the insulator on the channel with PET-MAD, 10 runs (311 atoms): 1,170 to 2,218 s each on 16 vCPUs (AMD EPYC).", "r²SCAN relaxation of the stack in the DFT code, 10 runs (401 atoms): 516 to 1,323 s each on 16 vCPUs (Intel Xeon)."]}